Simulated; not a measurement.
{"formula": "MgVRh", "space_group": "I4/mmm", "property": "electric field gradients and quadrupole couplings", "method": {"name": "r²SCAN", "program": "dft", "known_error": "In our tests on 74 crystals, 83 quadrupole couplings of various elements lay typically 10% from the measured ones, and within 25% four times in five, though small ones can be far off."}, "notes": ["The gradients are for atoms at rest. Vzz is the tensor's principal value of largest size. A coupling is the size of eQVzz/h, for the isotope's tabulated quadrupole moment Q (Stone, IAEA, INDC(NDS)-0833, 2021)."], "caution": "Some of these results are doubtful; see the notes after them.", "values": {"sites": {"Mg": {"Vzz_1e21_V_per_m2": 0.72, "asymmetry": 0.0, "isotope": "25Mg", "quadrupole_coupling_size_MHz": 3.44, "highest_NQR_line_MHz": 1.03}, "V": {"Vzz_1e21_V_per_m2": 0.48, "asymmetry": 0.0, "Vzz_axis": "along c", "isotope": "51V", "quadrupole_coupling_size_MHz": 0.601, "highest_NQR_line_MHz": 0.129}, "Rh": {"Vzz_1e21_V_per_m2": -5.56, "asymmetry": 0.0}}}, "structure": {"cell": {"a": 2.948, "c": 22.737}, "sites": [["Mg", "4e", 0, 0, 0.0727], ["V", "4e", 0, 0, 0.2149], ["Rh", "4e", 0, 0, 0.3479]], "relaxed_in": "r²SCAN", "starting_structure": "a calculated one from the Alexandria database"}, "ground_state": {"method": "r²SCAN", "program": "dft", "energy_above_hull_meV_per_atom": 55, "magnetic_order": "none"}, "notes_on_the_results": {"notes": ["By Löwdin's projections, V's d orbitals hold 3.90 electrons, and dxy + dx²−y² − (dxz + dyz)/2 − dz² is +0.02, with z along the axis of Vzz. These counts move charge from anions to cations, so they compare only between sites with like neighbours, and to about 0.03 electron. A positive imbalance makes Vzz more positive, but uneven p orbitals, which aren't counted, often outweigh it.", "At Mg and Rh, a coarser mesh of k-points may change the gradient by up to a quarter, or by 0.04 × 10²¹ V/m² where it is small.", "The remaining notes are on the crystal's structure and ground state.", "Another structure of this formula, one built by analogy with a form of LiVRh, in space group P4/nmm, lies 54 meV per atom below the crystal."]}, "run_times": {"this_property": ["r²SCAN single point with electric field gradients (6 atoms, 4,096 k-points): 12 s on 16 vCPUs (Intel Xeon).", "r²SCAN single point with electric field gradients (6 atoms, 2,048 k-points): 36 s on 4 vCPUs (Intel Xeon).", "r²SCAN single point (6 atoms, 1,152 k-points): 15 s on 4 vCPUs (AMD EPYC).", "Together these used 6.6 vCPU-minutes."]}}